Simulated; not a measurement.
{"formula": "CaMn(PO4)2", "space_group": "P-3", "property": "band gap", "method": {"name": "HSE06, without phonons or spin–orbit coupling", "program": "dft", "known_error": "In our tests on 44 magnetic insulators of 3d metals, HSE06 missed the measured gap, mostly an edge of absorption, by 0.7 eV on average, and was usually too wide."}, "notes": ["The least direct gap is taken within one spin.", "HSE06's band edges were sought on its k-mesh, at points where the ground state's bands lie at or near their edges, and where its own levels pointed to a narrower gap. So a place that symmetry doesn't fix is usually taken from those bands, and is only rough.", "Excitations within a partly filled d shell can absorb light far below this gap.", "Coordinates of k are in the reciprocal axes of the conventional cell.", "The remaining notes are on the crystal's structure and ground state.", "r²SCAN+U can choose the wrong magnetic order, or give one to a crystal that really has none."], "caution": "The crystal's structure or ground state is in some doubt; see the notes after the results.", "structure": {"cell": {"a": 4.737, "c": 6.89}, "sites": [["Ca", "1a", 0, 0, 0], ["Mn", "1b", 0, 0, 0.5], ["P", "2d", "1/3", "2/3", 0.2615], ["O", "2d", "1/3", "2/3", 0.0428], ["O", "6g", 0.0513, 0.3343, 0.3316]], "relaxed_in": "r²SCAN+U (U = 1.7 eV on Mn)", "starting_structure": "a calculated one from the Alexandria database"}, "values": {"band_gap_eV": 3.26, "gap_type": "indirect", "valence_top_at": "near k = (0.33, 0.33, 0.21)", "conduction_bottom_at": "near k = (0.2, 0.08, 0.37)", "least_direct_gap_eV": 3.35, "least_direct_gap_at": "near k = (0.3, 0.32, 0.17)", "sizes_of_the_largest_moments_within_atomic_spheres_μB": {"Mn": 2.61}}, "ground_state": {"method": "r²SCAN+U", "program": "dft", "energy_above_hull_meV_per_atom": 45, "band_gap_eV": 2.16, "magnetic_order": "ferromagnetic", "kind_of_order_is_decided_in_this_method": false}, "notes_on_the_results": {"notes": ["Both edges belong to the majority spin.", "The remaining notes are on the crystal's structure and ground state.", "The crystal lies 45 meV per atom above another structure of this formula, one from OQMD in space group C2/m.", "The magnetic order is undecided, since the lowest states are too close to rank with confidence.", "The gap depends on the order: in r²SCAN+U and on the same k-points, another state, with opposed spins and no net moment, has a gap that is 0.06 eV wider."]}, "run_times": {"this_property": ["HSE06 single point with band energies (12 atoms, 48 k-points, bands at 5 k-points, spin-polarised): 22 s on 16 vCPUs (AMD EPYC)."]}}